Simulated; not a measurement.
{"formula": "HfRhPdSn", "space_group": "F-43m", "property": "Mössbauer parameters", "of": {"nucleus": "119Sn"}, "method": {"name": "r²SCAN", "program": "dft", "known_error": "In our tests its isomer shifts missed 27 measured ones by 0.12 mm/s on average, and its splittings were typically a quarter off, and too large for tin(II)."}, "notes": ["The parameters are for atoms at rest. Velocities are for the γ ray of 23.87 keV.", "The isomer shift is against CaSnO₃ or SnO₂, from the density at the nucleus by a straight line that is fitted to the measured shifts of 27 sites. How well it ranks similar crystals hasn't been tested.", "The values leave out spin–orbit coupling."], "structure": {"cell": {"a": 6.508}, "sites": [["Hf", "4a", 0, 0, 0], ["Rh", "4c", 0.25, 0.25, 0.25], ["Pd", "4d", 0.75, 0.75, 0.75], ["Sn", "4b", 0.5, 0.5, 0.5]], "relaxed_in": "r²SCAN", "starting_structure": "a calculated one from the Alexandria database"}, "values": {"sites": {"Sn": {"isomer_shift_mm_per_s": 1.28, "quadrupole_splitting_mm_per_s": 0}}}, "ground_state": {"method": "r²SCAN", "program": "dft", "energy_above_hull_meV_per_atom": 68, "magnetic_order": "none"}, "notes_on_the_results": {"notes": ["By Löwdin's projections, Sn's valence shell holds 1.27 s and 3.04 p electrons. These counts move charge from anions to cations, so they compare only between sites with like neighbours, and to about 0.03 electron. In a few test crystals an s electron was worth about +3.6 mm/s of shift, and a p electron −0.4."]}, "run_times": {"this_property": ["r²SCAN single point with electric field gradients, 2 runs (4 atoms): 16 s (18×18×18 k-mesh) and 29 s (24×24×24 k-mesh) on 4 vCPUs (AMD EPYC).", "r²SCAN single point (4 atoms, 15×15×15 k-mesh): 13 s on 4 vCPUs (AMD EPYC).", "Together these used 3.9 vCPU-minutes."]}}